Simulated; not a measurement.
{"formula": "PbNpF6", "space_group": "Fm-3m", "property": "Bader charges", "method": {"name": "r²SCAN+U (U = 1 eV on Np), with Bader's analysis of the density", "program": "our DFT code", "known_error": "In our tests on over 100 crystals, our DFT code's and VASP's mean charges of an element differed by 0.01 e in the median, and by about 0.3 e at most, in perchlorates, where our DFT code's match a calculation with all the electrons."}, "notes": ["A Bader charge is not an oxidation state: in a salt it's usually smaller, and in an alloy it also counts how the atoms share the space.", "Our own script averages the atoms' charges, and gives any maximum of the density on a bond between two like atoms of a non-metal or metalloid to those atoms.", "The values leave out spin–orbit coupling.", "The remaining notes are on the crystal's structure and ground state.", "The ground state's moments on neptunium are the spins alone, without the orbital moments that spin–orbit coupling brings. The real moments on neptunium, and their order, may be quite different, or they may vanish.", "With spin–orbit coupling a gap in r²SCAN+U is usually too narrow, so it needn't be nearer the real one than the gap without.", "r²SCAN+U can choose the wrong magnetic order, or give one to a crystal that really has none."], "caution": "The crystal's structure or ground state is in some doubt; see the notes after the results.", "structure": {"cell": {"a": 9.249}, "sites": [["Pb", "4a", 0, 0, 0], ["Np", "4b", 0.5, 0.5, 0.5], ["F", "24e", 0.2649, 0, 0]], "relaxed_in": "r²SCAN+U (U = 1 eV on Np)", "starting_structure": "a calculated one from the Alexandria database"}, "values": {"mean_charges_e": {"Pb": 1.69, "Np": 2.82, "F": -0.75}, "mean_basin_volumes_Å3": {"Pb": 22.8, "Np": 17.1, "F": 18.2}}, "ground_state": {"method": "r²SCAN+U", "program": "our DFT code", "energy_above_hull_meV_per_atom": 74, "magnetic_order": "ferromagnetic", "kind_of_order_is_decided_in_this_method": false}, "notes_on_the_results": {"notes": ["The basins leave out 25% of the cell, where the density is under 0.001 electrons per bohr³.", "The remaining notes are on the crystal's structure and ground state.", "The magnetic order is undecided, since the lowest states are too close to rank with confidence.", "The gap depends on the order: in r²SCAN+U and on the same k-points, another state, with opposed spins and no net moment, has a gap that is 0.11 eV wider."]}, "run_times": {"this_property": ["Our DFT code, r²SCAN+U single point with Bader charges (8 atoms, 6×6×6 k-mesh, spin-polarised): 25 s on 4 vCPUs (Intel Xeon)."]}}